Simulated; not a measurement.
{"formula": "BaMgHF3", "space_group": "Cmcm", "property": "Bader charges", "method": {"name": "r²SCAN, with Bader's analysis of the density", "program": "our DFT code", "known_error": "In our tests on over 100 crystals, our DFT code's and VASP's mean charges of an element differed by 0.01 e in the median, and by about 0.3 e at most, in perchlorates, where our DFT code's match a calculation with all the electrons."}, "notes": ["A Bader charge is not an oxidation state: in a salt it's usually smaller, and in an alloy it also counts how the atoms share the space.", "Our own script averages the atoms' charges, and gives any maximum of the density on a bond between two like atoms of a non-metal or metalloid to those atoms.", "The remaining notes are on the crystal's structure and ground state.", "The gap of a halide in r²SCAN is typically 25 to 35% too narrow, by our tests."], "structure": {"cell": {"a": 4.179, "b": 14.165, "c": 5.725}, "sites": [["Ba", "4c", 0, 0.355, 0.25], ["Mg", "4c", 0, 0.0875, 0.25], ["H", "4a", 0, 0, 0], ["F", "4c", 0, 0.5819, 0.25], ["F", "8f", 0, 0.1854, 0.0129]], "relaxed_in": "r²SCAN", "starting_structure": "a calculated one, made by putting other elements into a structure from the Materials Project or the Crystallography Open Database and relaxing it with the learned potential PET-OMat"}, "values": {"mean_charges_e": {"Ba": 1.71, "Mg": 1.75, "H": -0.79, "F": -0.89}, "mean_basin_volumes_Å3": {"Ba": 23.6, "Mg": 4.9, "H": 12.4, "F": 14.6}}, "ground_state": {"method": "r²SCAN", "program": "our DFT code", "energy_above_hull_meV_per_atom": 23, "magnetic_order": "none"}, "run_times": {"this_property": ["Our DFT code, r²SCAN single point with Bader charges (12 atoms, 216 k-points): 23 s on 4 vCPUs (Intel Xeon)."]}}